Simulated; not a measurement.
{"formula": "Hf2Ti3Bi2", "space_group": "C2/m", "property": "electric field gradients and quadrupole couplings", "method": {"name": "r²SCAN", "program": "dft", "known_error": "In our tests on 74 crystals, none a known magnet or with a U, 83 quadrupole couplings lay typically 10% from the measured ones, but small ones can be far off, and in four salts with nearly degenerate d orbitals Fe's Mössbauer splittings were mostly 1.6 to 3 times too large."}, "notes": ["The gradients are for atoms at rest. Vzz is the tensor's principal value of largest size. A coupling is the size of eQVzz/h, for the isotope's tabulated quadrupole moment Q (Stone, IAEA, INDC(NDS)-0833, 2021, and for Bi arXiv:2503.19488). A site's number counts its element's sites in the structure's order. The gradients are calculated with harder PAW data than usual, which can change the gradients at elements other than Bi by about a tenth.", "Spin–orbit coupling is left out, which can move the gradients at and beside Hf and Bi. In our tests it moved some heavy elements' by next to nothing, and Bi's in Bi₂Se₃ by over half.", "The gradients are those of the magnetic state, whose order, uneven filling of the orbitals or slight distortion can give a site a gradient or an asymmetry that the structure's symmetry forbids. Where it makes a site's atoms differ, the largest is given. An NQR line leaves out the hyperfine field of that order, which would split it.", "The remaining notes are on the crystal's structure and ground state.", "r²SCAN can give a metal moments that are too large, or that the real one lacks, and can choose the wrong order."], "caution": "Some of these results are doubtful; see the notes after them.", "structure": {"cell": {"a": 10.773, "b": 3.892, "c": 7.467, "beta": 107.07}, "sites": [["Hf", "4i", 0.4158, 0, 0.2748], ["Ti", "2a", 0, 0, 0], ["Ti", "4i", 0.126, 0, 0.439], ["Bi", "4i", 0.313, 0, 0.8162]], "relaxed_in": "r²SCAN", "starting_structure": "a calculated one from the Alexandria database"}, "values": {"sites": {"Hf": {"Vzz_1e21_V_per_m2": 13.0, "asymmetry": 0.66, "isotope": "177Hf", "quadrupole_coupling_size_MHz": 1057, "highest_NQR_line_MHz": 216}, "Ti1": {"Vzz_1e21_V_per_m2": -7.54, "asymmetry": 0.3, "isotope": "49Ti", "quadrupole_coupling_size_MHz": 45.0, "highest_NQR_line_MHz": 9.56}, "Ti2": {"Vzz_1e21_V_per_m2": -1.94, "asymmetry": 0.65, "isotope": "49Ti", "quadrupole_coupling_size_MHz": 11.6, "highest_NQR_line_MHz": 2.37}, "Bi": {"Vzz_1e21_V_per_m2": 23.4, "asymmetry": 0.4, "Vzz_axis": "at 77° to its shortest bond (to Ti)", "isotope": "209Bi", "quadrupole_coupling_size_MHz": 239, "highest_NQR_line_MHz": 39.2}}}, "ground_state": {"method": "r²SCAN", "program": "dft", "energy_above_hull_meV_per_atom": 20, "magnetic_order": "antiferromagnetic"}, "notes_on_the_results": {"notes": ["By Löwdin's projections, Bi's p orbital along the axis of Vzz holds 1.23 electrons, and the two across it 1.29 each on average. These counts move charge from anions to cations, so they compare only between sites with like neighbours, and to about 0.03 electron. In our tests an imbalance of under 0.2 electron followed the gradient poorly.", "At Hf, Ti1 and Ti2, a coarser mesh of k-points may change the gradient by up to a quarter, or by 0.04 × 10²¹ V/m² where it is small.", "The remaining notes are on the crystal's structure and ground state.", "In its magnetic order, a distortion shifts atoms by up to 0.02 Å, which is averaged out in the structure that is given."]}, "run_times": {"this_property": ["r²SCAN single point with electric field gradients (14 atoms, 704 k-points, spin-polarised, 800 eV cutoff): 11 min on 32 vCPUs (AMD EPYC).", "r²SCAN single point with electric field gradients (14 atoms, 336 k-points, spin-polarised, 800 eV cutoff): 7.8 min on 16 vCPUs (AMD EPYC).", "r²SCAN single point (14 atoms, 336 k-points, spin-polarised): 2.0 min on 16 vCPUs (AMD EPYC).", "Together these used 8.6 vCPU-hours."]}}